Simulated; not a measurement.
{"title": "Dissociative adsorption, on bare Co(0001): AlMe₂(OiPr) monomer dissociates at its bond to Me", "sort": "dissociative adsorption", "process": "Steps of this sort occur in chemical vapour and atomic layer deposition. These molecules and this surface are one of many combinations that were calculated for comparison, and need not be a working process.", "equation": "AlMe₂(OiPr) → AlMe(OiPr)* + Me*", "notation": "A star marks what is bound to the surface. Me is methyl and OiPr is isopropoxo. AlMe₂(OiPr) arrives as a monomer. Such compounds can form dimers or chains, and the energies leave out what it takes to part those.", "surface": "bare Co(0001)", "molecules": ["AlMe₂(OiPr), isopropoxodimethylaluminium (DMAI)"], "series": [{"series": "on several surfaces: AlMe₂(OiPr) monomer dissociates at its bond to Me", "what_changes": "the surface", "here": "bare Co(0001)"}, {"series": "on bare Co(0001): a precursor of Al dissociates at its bond to Me", "what_changes": "the rest of the precursor", "here": "AlMe₂(OiPr) monomer"}], "method": {"slab": "The slab was cut from the bulk crystal, with 4 atomic layers. The lowest 2 are held at the bulk's places. The cell has r²SCAN+rVV10's own lattice constants. For this record DFT relaxed all but the 32 held atoms of the slab's 64 (Co₆₄), in a periodic cell of 9.85 by 9.85 Å at 120° (0.84 nm²) that is 25 Å high.", "dft": "Plane-wave PAW DFT in our DFT code, with a cutoff of 540 eV (around which the plane waves fade out), a 3×3 mesh of k-points shifted from Γ by 0.5 and 0.5 of a step, Gaussian smearing of 0.2 eV and a dipole correction. Each gas is one molecule in a box, at the same cutoff. Structures were converged on r²SCAN+rVV10's own forces, to 0.03 eV/Å unless a doubt says otherwise, by our optimiser, in which a learned potential only chooses the next point. Each energy is then a single point with a search for lower electronic states, magnetic ones included. That search keeps the metal's magnetic order.", "search": "Paths were searched with the potential PET-MAD (PET-MAD-S 1.6, learned from r²SCAN without spin), with D3(BJ) added. From 4 choices of reacting atoms it relaxed 160 poses with the bonds half made, tried to climb from 32 of them to saddles, and drove the bonds from 20 other starts, and found 18 paths, repeats included. The choices were of these sorts: over one Co atom; with the molecule's Al brought to a Co atom bonded to nine Co, and its C to a Co atom bonded to nine Co. A second learned potential made 166 further searches for saddles and relaxed 200 poses of the adsorbed gas. The path that is given began as the second potential's proposal. 3 of the lowest paths were then tried in DFT. The record gives one that runs downhill from the gas if there is one, and otherwise the lowest, preferring those without side reactions. Each saddle has a negative curvature in DFT, and was followed down on both sides. A lower path, or another reaction altogether, may exist. Any barrier between the gas and the path's start wasn't searched for in DFT.", "zero_point_terms": "They are harmonic, from the vibrations of 12 atoms at and around the reacting bonds, with all the others held. Each is for r²SCAN+rVV10's own states, and needn't suit a method whose value is between others. None is given for a value whose free molecule isn't wholly among those atoms."}, "known_errors": ["This sort of step missed our check against measurements. Against 10 barriers from the gas to the dissociation of H₂, CH₄ and NH₃ on elemental metals, derived from experiments, r²SCAN+rVV10 was off by 0.34 eV on average (55% of their mean size), and too low in 9. Of 24 differences over 0.3 eV between those cases, r²SCAN+rVV10 had the right sign in 24, and was off by 0.26 eV (35%) on average. Most of the references are for a rigid face, where ours relaxes. That of H₂ on Ru is on the way in from the gas, where ours is a later saddle. No precursor was checked.", "In 97 random steps of this kind, searched with one potential, a second search with twice the tries found a path more than 0.1 eV lower, or one with no barrier, in 16, where barriers averaged 0.9 eV. Three slower ones hadn't ended, and neither search can find a mechanism that wasn't among its routes.", "On our structures, mostly of non-metals, VASP's single points repeated 133 of r²SCAN+rVV10's barriers to 0.008 eV on average (1% of their mean size), and 159 reaction energies to 0.012 eV (1%). A finer k-mesh moved such values by under 0.01 eV on average (under 1%), and by 0.17 eV at most.", "Energies are electronic ones, extrapolated to no smearing, with no zero-point, thermal or entropy terms and no spin–orbit coupling. They hold for this slab and coverage, and the slab's size wasn't varied for this case."], "doubts": ["Some of these results are doubtful; see the notes after them."], "reacting_bonds": {"site_and_mechanism": "with the molecule's Al brought to a Co atom bonded to nine Co, and its C to a Co atom bonded to nine Co (as the search began, since a pair that it drew together doesn't meet on the path)", "bonds_to_break": ["Al65–C70"], "pairs_that_the_search_drew_together": ["Al65–Co52", "C70–Co64"]}, "outcome": "One saddle was found on the path.", "values": [{"quantity": "barrier, for a later part of the step", "definition": "The energy of the saddle less that of the path's start.", "eV": {"r²SCAN+rVV10": 0.0, "rev-vdW-DF2": -0.01, "RPBE": 0.0}, "agreement": "The slab's 2 methods with dispersion span 0.01 eV.", "zero_point_term_to_add_eV": {"r²SCAN+rVV10": 0.0}}, {"quantity": "saddle's energy from the gas, for a later part of the step", "definition": "The energy of the saddle less that of the reactants apart. It's negative where the saddle lies below the gas's level.", "eV": {"r²SCAN+rVV10": -2.01, "rev-vdW-DF2": -1.74, "RPBE": -0.07}}, {"quantity": "reverse barrier, for a part of the step", "definition": "The energy of the saddle less that of the path's end.", "eV": {"r²SCAN+rVV10": 0.22, "rev-vdW-DF2": 0.22, "RPBE": 0.17}, "agreement": "The slab's 2 methods with dispersion span 0.00 eV, or 0% of r²SCAN+rVV10's value.", "zero_point_term_to_add_eV": {"r²SCAN+rVV10": 0.01}}, {"quantity": "adsorption energy", "definition": "The energy of the adsorbed complex less that of the reactants apart. It's negative where the gas binds, before it reacts. Only places near the reacting sites were searched.", "eV": {"r²SCAN+rVV10": -1.87, "rev-vdW-DF2": -1.58, "RPBE": -0.07}}, {"quantity": "reaction energy", "definition": "The energy of the path's end less that of the reactants apart. It's negative where the step releases energy. The product is the minimum in which this path ends, and may not be the lowest.", "eV": {"r²SCAN+rVV10": -2.23, "rev-vdW-DF2": -1.95, "RPBE": -0.24}}, {"quantity": "reaction energy to the lowest product found", "definition": "The same equation's energy, to the lowest product of a separate search over sites and conformers, which a learned potential proposed and DFT relaxed. No path to that product was calculated. This case's series take this value. Its route or site, before it relaxed: over one Co atom. In it Al65 is bonded to O77, C70, Co53, Co57 and Co56; C66 is bonded to H67, H69, H68, Co63, Co64 and Co52.", "eV": {"r²SCAN+rVV10": -2.31, "rev-vdW-DF2": -2.01, "RPBE": -0.33}}], "notes": ["In the potential, 18 of the 18 paths that were found reached the product with no saddle.", "No rate is given, since the barrier or the vibrations that were calculated don't support one."], "states": {"about": "All of these are r²SCAN+rVV10's, unless a key names another method. An atom's number is its place in the cell, and a bonded neighbour is any atom within about 1.3 times the sum of the covalent radii, which at a saddle can be a mere contact. Energies count from the surface before the step, with any arriving gas far away. An imaginary wavenumber is from DFT's curvature along a direction that the optimiser's model gave, so its size is a lower limit. Atoms' moments are Hirshfeld's. Where a molecule has no bound empty level, its LUMO is a state of its box. A d band's centre is taken from 10 eV below the Fermi level to 5 eV above. The dipole is the whole cell's, and is positive where its positive end is on top.", "in_order": [{"state": "the surface before the step", "is": "a minimum", "bonded_neighbours_Å": {"Co52": "9 Co at 2.39 to 2.46", "Co64": "9 Co at 2.39 to 2.46"}, "bader_charges_e": {"Co52": -0.02, "Co64": -0.02}, "moments_muB": {"cell": 114.57, "Co52": 1.8, "Co64": 1.8}, "work_function_eV": 5.11, "d_band_centres_from_the_fermi_level_eV": {"Co52": -1.72, "Co64": -1.72}, "cell's_moment_by_method_muB": {"r²SCAN+rVV10": 114.6, "rev-vdW-DF2": 106.6, "RPBE": 107.5}, "dipole_e_Å": 0.02}, {"state": "the arriving gas", "is": "a molecule of AlC₅H₁₃O", "lengths_Å": {"Al65–C70": 1.95}, "bonded_neighbours_Å": {"Al65": "O77 1.70, C66 1.94, C70 1.95", "C70": "H71 1.09, H73 1.09, H72 1.09, Al65 1.95"}, "bader_charges_e": {"Al65": 2.4, "C70": -0.75}, "homo_lumo_gap_eV": {"r²SCAN+rVV10": 5.97}}, {"state": "the adsorbed complex", "is": "a minimum off the path, the lowest that was found with the gas whole, which may lie at another site", "energy_eV": -1.87, "lengths_Å": {"Al65–C70": 1.98, "O77–Co53": 1.96, "Al65–Co52": 2.68}, "bonded_neighbours_Å": {"Co52": "9 Co at 2.39 to 2.53, Al65 2.68", "Co53": "O77 1.96, 9 Co at 2.47 to 2.55, Al65 2.72", "Al65": "O77 1.80, C66 1.97, C70 1.98, Co52 2.68, Co49 2.68, Co53 2.72", "C70": "H72 1.09, H71 1.09, H73 1.10, Al65 1.98", "O77": "C75 1.43, Al65 1.80, Co53 1.96"}, "bader_charges_e": {"Co52": -0.22, "Co53": 0.18, "Al65": 2.33, "C70": -0.72, "O77": -1.35, "sum over the atoms from the gas": 0.05}, "moments_muB": {"cell": 114.82, "Co52": 1.74, "Co53": 1.8, "Al65": -0.05, "C70": 0.0, "O77": 0.04}, "work_function_eV": 4.27, "dipole_e_Å": 0.42, "other_bonds_since_the_reactants": "Co49–Al65, Co53–Al65 and Co53–O77 formed"}, {"state": "the path's start", "is": "a minimum", "energy_eV": -2.02, "lengths_Å": {"Al65–C70": 2.64, "Al65–Co52": 3.54, "C70–Co64": 4.12}, "bonded_neighbours_Å": {"Co52": "9 Co at 2.38 to 2.49", "Co64": "9 Co at 2.37 to 2.52, Al65 2.42", "Al65": "O77 1.77, C66 1.95, Co64 2.42, Co61 2.49, Co49 2.64", "C70": "H73 1.10, H72 1.10, H71 1.14, Co61 2.11, Co62 2.23"}, "bader_charges_e": {"Co52": -0.01, "Co64": -0.54, "Al65": 2.24, "C70": -0.45, "sum over the atoms from the gas": 0.22}, "moments_muB": {"cell": 114.46, "Co52": 1.83, "Co64": 1.6, "Al65": -0.08, "C70": 0.0}, "work_function_eV": 4.07, "dipole_e_Å": 0.5, "other_bonds_since_the_reactants": "Co49–Al65, Co49–O77, Co61–Al65, Co61–C70, Co62–C70, Co62–H71 and Co64–Al65 formed"}, {"state": "the saddle", "is": "a saddle", "energy_eV": -2.01, "lengths_Å": {"Al65–C70": 2.74, "Al65–Co52": 3.47, "C70–Co64": 4.15}, "imaginary_wavenumber_per_cm": 48, "bonded_neighbours_Å": {"Co52": "9 Co at 2.38 to 2.49", "Co64": "9 Co at 2.37 to 2.53, Al65 2.39", "Al65": "O77 1.77, C66 1.95, Co64 2.39, Co61 2.54, Co49 2.65", "C70": "H73 1.10, H72 1.10, H71 1.14, Co61 2.11, Co62 2.20"}, "bader_charges_e": {"Co52": -0.01, "Co64": -0.59, "Al65": 2.23, "C70": -0.45, "sum over the atoms from the gas": 0.23}, "moments_muB": {"cell": 114.46, "Co52": 1.84, "Co64": 1.57, "Al65": -0.08, "C70": 0.0}, "work_function_eV": 4.07, "dipole_e_Å": 0.5, "other_bonds_since_the_reactants": "Co49–Al65, Co49–O77, Co61–Al65, Co61–C70, Co62–C70, Co62–H71 and Co64–Al65 formed"}, {"state": "the path's end", "is": "a minimum", "energy_eV": -2.23, "lengths_Å": {"Al65–C70": 4.13, "Al65–Co52": 2.62, "C70–Co64": 4.17}, "bonded_neighbours_Å": {"Co52": "9 Co at 2.36 to 2.51, Al65 2.62", "Co64": "9 Co at 2.36 to 2.51, Al65 2.36", "Al65": "O77 1.78, C66 1.95, Co64 2.36, Co52 2.62, Co49 2.78", "C70": "H73 1.11, H72 1.11, H71 1.11, Co62 2.14, Co50 2.16, Co61 2.16"}, "bader_charges_e": {"Co52": -0.2, "Co64": -0.67, "Al65": 2.17, "C70": -0.47, "sum over the atoms from the gas": 0.18}, "moments_muB": {"cell": 114.58, "Co52": 1.72, "Co64": 1.55, "Al65": -0.08, "C70": 0.01}, "work_function_eV": 4.03, "dipole_e_Å": 0.52, "other_bonds_since_the_reactants": "Co49–Al65, Co49–O77, Co50–C70, Co61–C70, Co62–C70 and Co64–Al65 formed"}]}, "structures": {"about": "Positions in Å of the reacting groups and the atoms that hold them, with the vacuum along +z. The slab is periodic in its plane, so two bonded atoms may be printed a cell apart. The minima and saddles are r²SCAN+rVV10's.", "the path's start": "Co49 -3.66 9.26 12.13; Co50 -4.91 11.40 11.96; Co52 -2.48 7.10 11.98; Co61 -6.20 9.26 12.11; Co62 -7.38 11.37 12.06; Co64 -4.94 7.09 11.95; Al65 -5.10 8.22 14.09; C66 -5.84 7.49 15.73; H67 -5.89 8.23 16.54; H68 -5.24 6.65 16.09; H69 -6.86 7.11 15.56; C70 -6.81 10.22 13.88; H71 -7.37 11.21 13.90; H72 -5.96 10.48 14.53; H73 -7.49 9.58 14.46; C74 -2.44 8.38 16.07; C75 -2.52 9.46 15.01; C76 -2.54 10.87 15.58; O77 -3.69 9.29 14.20; H78 -1.51 8.49 16.64; H79 -2.43 7.39 15.60; H80 -3.28 8.44 16.76; H81 -1.65 9.36 14.34; H82 -2.60 11.61 14.78; H83 -3.40 11.00 16.24; H84 -1.62 11.06 16.15", "the saddle": "Co49 -3.65 9.26 12.12; Co50 -4.92 11.40 11.97; Co52 -2.48 7.10 11.98; Co61 -6.20 9.27 12.12; Co62 -7.38 11.37 12.06; Co64 -4.94 7.09 11.94; Al65 -5.04 8.15 14.08; C66 -5.82 7.49 15.74; H67 -5.84 8.25 16.53; H68 -5.25 6.63 16.12; H69 -6.84 7.14 15.57; C70 -6.67 10.34 13.87; H71 -7.34 11.26 13.90; H72 -5.79 10.68 14.42; H73 -7.24 9.66 14.51; C74 -2.39 8.32 16.06; C75 -2.48 9.42 15.01; C76 -2.50 10.81 15.59; O77 -3.65 9.24 14.20; H78 -1.46 8.43 16.62; H79 -2.38 7.34 15.58; H80 -3.22 8.38 16.75; H81 -1.61 9.33 14.34; H82 -2.57 11.56 14.80; H83 -3.36 10.93 16.26; H84 -1.59 11.01 16.16", "the path's end": "Co49 -3.63 9.20 12.18; Co50 -4.94 11.37 12.04; Co52 -2.45 7.08 11.95; Co61 -6.16 9.24 12.06; Co62 -7.38 11.37 12.06; Co64 -4.96 7.09 11.93; Al65 -3.98 7.20 14.08; C66 -4.37 6.19 15.70; H67 -4.76 6.82 16.50; H68 -3.47 5.69 16.09; H69 -5.10 5.41 15.49; C70 -6.16 10.69 13.68; H71 -7.04 11.22 14.10; H72 -5.26 11.20 14.09; H73 -6.16 9.68 14.14; C74 -1.88 8.53 16.14; C75 -2.29 9.43 14.99; C76 -2.64 10.83 15.44; O77 -3.39 8.87 14.26; H78 -1.03 8.96 16.66; H79 -1.58 7.54 15.77; H80 -2.70 8.40 16.85; H81 -1.43 9.50 14.29; H82 -2.90 11.46 14.58; H83 -3.50 10.81 16.12; H84 -1.80 11.30 15.95"}, "notes_on_the_results": {"doubts": ["At the path's start Al65–C70 parted already. No saddle was located for that, and one may lie higher.", "The barrier counts from the path's start, in which a bond has already changed, and which lies 0.15 eV below the whole adsorbed gas."]}, "run_times": ["search for the step's paths with the learned potential PET-MAD and D3(BJ) (84 atoms): 2,670 s on 16 vCPUs (AMD EPYC).", "first guesses at the step's saddles with the learned potential PET-MAD and D3(BJ) (84 atoms): 591 s on 16 vCPUs (AMD EPYC).", "searches for saddles and their ends with a learned potential, and not DFT, 3 runs (84 atoms): 24 to 77 s each on one shared H100.", "turning groups about their bonds, with no energies: 6 s on 4 vCPUs (Intel Xeon).", "relaxations with a learned potential, and not DFT, 2 runs (84 atoms): 34 to 52 s each on one shared H100.", "checks of the proposed structures with the learned potential PET-MAD and D3(BJ), 2 runs (84 atoms): 17 to 284 s each on 8 vCPUs (Intel Xeon).", "r²SCAN+rVV10 relaxation in our DFT code, with the learned potential PET-OMat choosing the steps (64 atoms): 397 s on 16 vCPUs (AMD EPYC).", "r²SCAN+rVV10 single point in our DFT code, with a search for lower electronic states, 10 runs (64 to 84 atoms): 315 to 1,106 s each on 16 vCPUs (AMD EPYC, AMD EPYC 9755, Intel Xeon, Intel Xeon 6975P-C).", "r²SCAN+rVV10 relaxation of a molecule in our DFT code, with the learned potential PET-MAD choosing the steps (20 atoms): 46 s on 8 vCPUs (AMD EPYC).", "r²SCAN+rVV10 single point of a molecule in our DFT code, with a search for lower electronic states (20 atoms): 35 s on 8 vCPUs (AMD EPYC).", "r²SCAN+rVV10 search for saddles and their ends in our DFT code, with the learned potential PET-MAD choosing the steps (84 atoms): 30,749 s on 16 vCPUs (Intel Xeon).", "r²SCAN+rVV10 relaxation in our DFT code, with the learned potential PET-MAD choosing the steps, 6 runs (84 atoms): 628 to 2,525 s each on 16 vCPUs (AMD EPYC, Intel Xeon).", "search for the lowest product with the learned potential PET-MAD and D3(BJ) (84 atoms): 789 s on 16 vCPUs (AMD EPYC).", "rev-vdW-DF2 single point in our DFT code, with a search for lower electronic states, 3 runs (64 to 84 atoms): 243 to 940 s each on 16 vCPUs (AMD EPYC, Intel Xeon).", "RPBE single point in our DFT code, with a search for lower electronic states, 3 runs (64 to 84 atoms): 204 to 339 s each on 16 vCPUs (AMD EPYC, AMD EPYC 9755, Intel Xeon).", "rev-vdW-DF2 single point of a molecule in our DFT code, with a search for lower electronic states (20 atoms): 29 s on 8 vCPUs (AMD EPYC).", "RPBE single point of a molecule in our DFT code, with a search for lower electronic states (20 atoms): 18 s on 8 vCPUs (AMD EPYC).", "rev-vdW-DF2 single points on 3 structures in our DFT code, with a search for lower electronic states (84 atoms): 1,530 s on 16 vCPUs (Intel Xeon).", "RPBE single points on 3 structures in our DFT code, with a search for lower electronic states (84 atoms): 551 s on 16 vCPUs (Intel Xeon).", "r²SCAN+rVV10 force constants by finite differences in our DFT code, 5 runs (64 to 84 atoms): 1,107 to 11,085 s each on 16 vCPUs (AMD EPYC, Intel Xeon).", "r²SCAN+rVV10 force constants by finite differences in our DFT code (20 atoms): 292 s on 8 vCPUs (AMD EPYC)."]}